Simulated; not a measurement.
{"property": "capture of carriers at a defect's level", "host": "cubic BN", "formula": "BN", "space_group": "F-43m", "defect": "Ti on a site of B", "symbol": "Ti_B", "level": "(+1/0)", "series": ["Capture at the levels of Ti_B in cubic BN", "Capture at the (+1/0) level of Ti_B in cubic BN, alone and with a neighbouring defect", "Capture at the (+1/0) level of defects on a site of B in cubic BN", "Capture at the (+1/0) level of Ti on a cation's site, in several hosts"], "method": "Every value is calculated by DFT, and not measured, in our plane-wave PAW DFT code. Each is under its method's name: the screened hybrid HSE06; DD-r²SCAN, which is r²SCAN with a share of 1/ε∞ = 0.224 of unscreened exact exchange; the middle-range hybrid HISS; or plain r²SCAN, whose gap is too narrow. The cell has 216 sites, on r²SCAN's lattice, with one mean-value k-point and smooth cutoffs centred on 480 eV (HSE06 and HISS) and 510 eV (DD-r²SCAN and r²SCAN). Each charge's start came from a search of many sites, shapes and spins in r²SCAN and HSE06. HSE06 relaxed those starts. To find two states that a downhill path joins, one charge's structure is then given the other charge and relaxed. Each method relaxed both states at those spins, and followed each along the line through the minima, with closed shells kept unpolarised. Lower electronic states were searched for at both minima's structures, and not at the other points. The points take a looser SCF tolerance than the default, which moved a test's energy by under 0.2 meV. Where the carrier leaves its orbital on the defect, the difference of the two curves is extended as a straight line. Levels have Kumagai and Oba's correction (Phys. Rev. B 89, 195205), and count from that method's own band edges. The ions beyond the cell are added, as a second vibration that a point charge displaces, to the relaxation energies, Huang–Rhys factors, light, barriers and cross-sections. Cross-sections follow Alkauskas, Yan and Van de Walle (Phys. Rev. B 90, 075202), on each method's anharmonic curves. All take HSE06's electron–phonon coupling with the bands within 26 meV of the edge, uncorrected for the cell's charge, and a point charge's Sommerfeld factor at HSE06's harmonic mean mass. That analysis is by our own code. There is no spin–orbit coupling, dispersion term, vibrational entropy or narrowing of the gap by vibrations.", "lab_check": {"result": "This kind missed most of the marks that were set before it was compared with measurements. Only its levels passed. The figures are HSE06's, mostly for Si, Ge and GaN, and no gate oxide or silicon nitride was checked.", "levels": "Passed in HSE06 and DD-r²SCAN, and missed in the other two. 55 of 57 were found, and missed by 0.13 eV on average (10% of the gap), and by up to 0.67. DD-r²SCAN's missed by 0.13, HISS's by 0.18 and r²SCAN's by 0.28. Differences within a host missed by 0.14 eV, which is 90% of their mean size, though those over 0.2 eV had the right sign in 93% of pairs. The only three in oxides (Ga₂O₃ and ZnO) were all about 0.4 eV too shallow (34 to 71% of their depth). HSE06's gaps of GaN and AlN are 8% too narrow, and the other hybrids' 5 to 16% too wide. Oxides' gaps may be further off.", "relaxation_energies": "Missed. 20 were too large by 0.17 eV on average (53% of the measured mean), as an offset and not a factor, and the other hybrids' were larger still. In GaN about 0.07 eV of that comes from how the measured ones are defined. Changes within a host were good to 28%, and those over 0.1 eV had the right sign in 96% of pairs. Ten phonon energies were 37% too low, largely as they leave out the ions beyond the cell.", "light": "Missed. All 16 energies were too low, by 0.45 eV on average (17%; DD-r²SCAN's missed by 12% and HISS's by 11%) and by up to 1.3 in ZnO, though changes over 0.2 eV within a host all had the right sign. Ten widths in GaN were within 11% on average, but their order was unreliable.", "cross_sections": "Missed badly. 30 of 44 got a value. The 16 that release under three times their relaxation energy were off by a median factor of 10, and by up to 10⁵. The other 14 were off by a median factor of about 6,000, and by up to 10¹⁰ or more, nearly all too low, as were all 7 at attractive centres.", "barriers": "Missed. The cross-sections' own had a value for only 11, which missed by 0.02 eV on average, or as much as their size. Of the 16 classical barriers on the curves, 8 were under 0.1 eV, and the rest were 0.12 to 2.3 eV. So a high barrier or a small cross-section here doesn't show that the real capture is slow."}, "known_error": "A random sample, of 69 levels of 25 defects, was repeated in HSE06 in a cell about twice as large, at one k-point. In gaps over 2 eV the levels moved by 0.3% of the gap on average, the relaxation energies by 1.5% of their mean and the barriers by 5% of theirs. In narrower gaps those were 1.3%, 7% and 27%, the last mostly in a few cases. Cross-sections typically moved under twofold, but at worst by over 10⁵ (in Ge). By the later, fuller set of those repeats, about one in nine distances between the minima, and one in seven Huang–Rhys factors, moved by 10% or more. Searching 26 crossings in all coordinates changed their barriers by about 20% of their mean, and lowered 5 by over 0.1 eV. In a small cell, VASP's HSE06 repeated 172 sums of the two relaxation energies to 0.3% of their mean in the wider gaps, and to 0.5% in the narrower. In one more it ended in another electronic state, and was 55% higher. A barrier that rests on an extended curve is rough. Searching 47 defects again, with three times the random moves, found a state that was over 0.1 eV lower at 5 of their 154 stable charges (3%), all in oxides.", "definitions": "Q is the mass-weighted distance along the straight line from the higher charge's minimum (x = 0) to the lower's (x = 1). A charge's relaxation energy is its energy at the other's structure above its own minimum. Its phonon energy is from the cell's curvature along Q about that minimum, and its Huang–Rhys factor counts the phonons in its relaxation. A barrier on the curves is the least classical energy at which the two states meet, with the carrier at its band's edge. Tunnelling or a crossing off the line can make a real activation energy far lower, and a repulsive centre's field adds to it. Marcus's is (released − λ)²/4λ, for the mean relaxation energy λ, where the two are within twofold. A capture is inverted if it releases more than the final charge's relaxation energy. Light's energies are vertical ones, between the level and that band's edge. They're given where they lie in the gap and both charges keep the carrier on the defect, and don't show that it glows. A width is at half height, for a Gaussian. It takes one vibration along the line for all those in the cell, and so is narrower than they would give wherever soft and stiff ones both take part. A cross-section is for direct capture by many phonons alone, into one final structure, and is the coefficient over √(3kT/m), with the density-of-states mass. It leaves out capture through excited or hydrogen-like states, other vibrations, Auger capture and light, so a real one can be far larger. The carrier is taken to be in its band, though many oxides trap holes by themselves. A host's atom between the sites, with an empty site beside it, has sometimes just swung aside by about 1 Å, with its bonds whole. A small v is a vacancy.", "band_gap_eV": {"HSE06": 5.79, "DD-r²SCAN": 6.68, "HISS": 6.65, "r²SCAN": 5.0}, "level_above_valence_band_eV": {"HSE06": 3.25, "DD-r²SCAN": 3.58, "HISS": 3.42, "r²SCAN": 2.91}, "distance_between_the_minima_u½Å": {"HSE06": 0.5, "DD-r²SCAN": 0.52, "HISS": 0.53, "r²SCAN": 0.49}, "longest_move_of_an_atom_Å": {"HSE06": 0.05, "DD-r²SCAN": 0.05, "HISS": 0.05, "r²SCAN": 0.04}, "part_of_each_relaxation_energy_from_ions_beyond_the_cell_eV": 0.15, "states": [{"charge": 1, "net_spin_μB": 0, "structure_in_HSE06": "One Ti lies on a 4-fold site of B, with 4 N at 1.81 Å.", "relaxation_energy_eV": {"HSE06": 0.51, "DD-r²SCAN": 0.54, "HISS": 0.57, "r²SCAN": 0.49}, "phonon_energy_meV": {"HSE06": 110, "DD-r²SCAN": 111, "HISS": 112, "r²SCAN": 108}, "Huang_Rhys_factor": {"HSE06": 4.2, "DD-r²SCAN": 4.5, "HISS": 4.6, "r²SCAN": 4.0}}, {"charge": 0, "net_spin_μB": 1, "structure_in_HSE06": "One Ti lies on a 4-fold site of B, with 4 N at 1.85 Å.", "relaxation_energy_eV": {"HSE06": 0.53, "DD-r²SCAN": 0.56, "HISS": 0.59, "r²SCAN": 0.5}, "phonon_energy_meV": {"HSE06": 112, "DD-r²SCAN": 113, "HISS": 114, "r²SCAN": 111}, "Huang_Rhys_factor": {"HSE06": 4.3, "DD-r²SCAN": 4.6, "HISS": 4.8, "r²SCAN": 4.1}}], "electron_capture": {"reaction": "Ti_B(+1) + e⁻ → Ti_B(0)", "centre": "attractive", "energy_released_eV": {"HSE06": 2.54, "DD-r²SCAN": 3.1, "HISS": 3.24, "r²SCAN": 2.08}, "barrier_rests_on_an_extended_curve_in": "HSE06, DD-r²SCAN, HISS and r²SCAN", "barrier_on_the_curves_eV": {"DD-r²SCAN": "over 2.5", "HISS": "over 2.5"}, "Marcus's_barrier_eV": {"HSE06": 1.94, "DD-r²SCAN": "over 2.5", "HISS": "over 2.5", "r²SCAN": 1.27}, "emitted_light_eV": {"HSE06": 2.01, "DD-r²SCAN": 2.54, "HISS": 2.65, "r²SCAN": 1.58}, "its_width_at_0_K_eV": {"HSE06": 0.61, "DD-r²SCAN": 0.63, "HISS": 0.65, "r²SCAN": 0.59}, "absorbed_light_that_frees_the_carrier_eV": {"HSE06": 3.05, "DD-r²SCAN": 3.64, "HISS": 3.8, "r²SCAN": 2.57}, "doubts_on_the_cross_section": "In HSE06 the capture releases over three times its relaxation energy, where one vibration gives far too little, and other routes usually take over. The coupling along the line is very weak, as it is where symmetry forbids it, so other vibrations, or a band just past the edge, may carry the capture. An attractive centre often captures much faster through its hydrogen-like states.", "direct_multiphonon_cross_section_at_300_K_cm²": {"HSE06": 5.8e-23, "DD-r²SCAN": "under 1e-24", "HISS": "under 1e-24", "r²SCAN": 3.8e-21}, "in_HSE06": {"coupling_eV_per_u½Å": 0.004, "coupling_taken_at": "Ti_B(0)", "Sommerfeld_factor_at_300_K": 14.0, "coefficient_at_300_K_cm³_per_s": 1.1e-15, "cross_section_cm²": {"150 K": 1e-22, "450 K": 5.9e-23}, "its_activation_energy_near_300_K_eV": -0.01}}, "hole_capture": {"reaction": "Ti_B(0) + h⁺ → Ti_B(+1)", "centre": "neutral", "energy_released_eV": {"HSE06": 3.25, "DD-r²SCAN": 3.58, "HISS": 3.42, "r²SCAN": 2.91}, "barrier_on_the_curves_eV": {"HSE06": "over 2.5", "DD-r²SCAN": "over 2.5", "HISS": "over 2.5", "r²SCAN": "over 2.5"}, "Marcus's_barrier_eV": {"HSE06": "over 2.5", "DD-r²SCAN": "over 2.5", "HISS": "over 2.5", "r²SCAN": "over 2.5"}, "emitted_light_eV": {"HSE06": 2.74, "DD-r²SCAN": 3.04, "HISS": 2.85, "r²SCAN": 2.43}, "its_width_at_0_K_eV": {"HSE06": 0.59, "DD-r²SCAN": 0.6, "HISS": 0.62, "r²SCAN": 0.57}, "absorbed_light_that_frees_the_carrier_eV": {"HSE06": 3.78, "DD-r²SCAN": 4.14, "HISS": 4.0, "r²SCAN": 3.42}, "doubts_on_the_cross_section": "In HSE06 the capture releases over three times its relaxation energy, where one vibration gives far too little, and other routes usually take over. The coupling along the line is very weak, as it is where symmetry forbids it, so other vibrations, or a band just past the edge, may carry the capture. The coupling is that of one of several orbitals of nearly the same energy, so the carrier's own may differ.", "direct_multiphonon_cross_section_at_300_K_cm²": {"HSE06": "under 1e-24", "DD-r²SCAN": "under 1e-24", "HISS": "under 1e-24", "r²SCAN": "under 1e-24"}, "in_HSE06": {"coupling_eV_per_u½Å": 0.0004, "coupling_taken_at": "Ti_B(+1)", "Sommerfeld_factor_at_300_K": 1.0}}, "agreement_between_methods": {"the_level_lies": {"in the gap's upper half": "HSE06, DD-r²SCAN, HISS and r²SCAN"}, "the_lower_barrier_on_the_curves_is": {"the electron's": "HSE06 and r²SCAN", "neither, within 0.05 eV or both too high": "DD-r²SCAN and HISS"}, "the_electron's_capture_is": {"inverted": "HSE06, DD-r²SCAN, HISS and r²SCAN"}, "the_hole's_capture_is": {"inverted": "HSE06, DD-r²SCAN, HISS and r²SCAN"}, "range_of_λ_among_the_hybrids_as_percent_of_its_mean": 10}, "atoms_in_HSE06": {"orbital_that_takes_the_carrier": "By Löwdin's projections at x = 0.5 and one k-point, which can make like atoms differ, it has 87% on Ti1 (mostly d), and 0% on the half of the atoms that is furthest from the defect.", "bonds_and_near_distances_that_change_most_Å_from_+1_to_0": ["N1–Ti1 1.805 → 1.849", "N2–Ti1 1.806 → 1.849", "N3–Ti1 1.806 → 1.849", "N4–Ti1 1.807 → 1.850", "N1–B1 1.552 → 1.516", "B2–N3 1.552 → 1.517"], "columns": "atom | place at x = 0, in Å from the defect's middle | move to x = 1, in Å | moments at x = 0 and 1, in μB | Bader charges likewise", "nearest_atoms": ["Ti1 | 0.00 0.00 0.00 | 0.00 0.00 0.00 | 0.00 0.79 | 2.06 1.76", "N1 | 1.04 -1.05 -1.04 | 0.02 -0.02 -0.04 | 0.00 0.02 | -2.03 -2.15", "N2 | 1.04 1.04 1.05 | 0.02 0.02 0.04 | 0.00 0.02 | -2.03 -2.15", "N3 | -1.05 1.04 -1.04 | -0.02 0.02 -0.04 | 0.00 0.02 | -2.03 -2.15", "N4 | -1.04 -1.04 1.04 | -0.02 -0.02 0.04 | 0.00 0.02 | -2.03 -2.15", "B1 | 1.86 -0.01 -1.86 | -0.01 -0.02 0.00 | 0.00 0.01 | 2.24 2.24", "B2 | -0.01 1.86 -1.86 | -0.02 -0.01 0.00 | 0.00 0.01 | 2.24 2.24"]}, "curves_in_HSE06": {"columns": "x | Q in u½Å | the cell's energy in eV above its own minimum, of Ti_B(+1) | of Ti_B(0). Brackets mark a point that the curve leaves out, as one charge's electrons are changing their state there or before it, and a dash one that wasn't obtained.", "points": ["-2.62 | -1.32 | 2.604 | –", "-1.93 | -0.98 | 1.404 | (3.167)", "-1.27 | -0.64 | 0.603 | 1.965", "-0.62 | -0.31 | 0.141 | 0.998", "0.00 | 0.00 | 0.000 | 0.381", "0.25 | 0.13 | 0.023 | 0.214", "0.50 | 0.25 | 0.092 | 0.095", "0.75 | 0.38 | 0.205 | 0.024", "1.00 | 0.50 | 0.364 | 0.000", "1.61 | 0.81 | 0.934 | 0.140", "2.25 | 1.14 | 1.831 | 0.600", "2.91 | 1.47 | 3.048 | 1.400", "3.61 | 1.82 | 4.651 | 2.600"]}, "host_crystal": {"primitive_cell_Å": ["1.8049 -1.8049 0.0000", "-1.8049 0.0000 -1.8049", "1.8049 1.8049 0.0000"], "supercell_matrix": [[-3, 0, 3], [-3, 0, -3], [-3, -6, -3]], "nearest_image_Å": 10.8, "means_over_directions_in_r²SCAN": {"optical_permittivity": 4.46, "static_permittivity": 6.93, "mean_longitudinal_optical_phonon_meV": 161}, "masses_of_one_band_and_valley_in_HSE06": {"electron": {"density_of_states": 0.41, "harmonic_mean": 0.37}, "hole": {"density_of_states": 1.0, "harmonic_mean": 0.49}}}, "run_times": ["HSE06 relaxation and search for lower electronic states in our DFT code, 3 runs (216 atoms): 18 to 38 s each on one H100.", "HSE06 in our DFT code: both charges' relaxations, the points of both curves, and the searches for lower electronic states (216 atoms): 150 s on one H100.", "HSE06 relaxation of the perfect supercell, and band edges in the primitive cell, in our DFT code (216 atoms): 10 s on one H100.", "HSE06 electron–phonon couplings with the band edges in our DFT code (216 atoms): 101 s on one H100.", "DD-r²SCAN in our DFT code: both charges' relaxations, the points of both curves, and the searches for lower electronic states (216 atoms): 198 s on one H100.", "DD-r²SCAN relaxation of the perfect supercell, and band edges in the primitive cell, in our DFT code (216 atoms): 12 s on one H100.", "HISS in our DFT code: both charges' relaxations, the points of both curves, and the searches for lower electronic states (216 atoms): 206 s on one H100.", "HISS relaxation of the perfect supercell, and band edges in the primitive cell, in our DFT code (216 atoms): 22 s on one H100.", "r²SCAN in our DFT code: both charges' relaxations, the points of both curves, and the searches for lower electronic states (216 atoms): 536 s on 32 vCPUs (AMD EPYC 9755).", "r²SCAN relaxation of the perfect supercell, and band edges in the primitive cell, in our DFT code (216 atoms): 12 s on 32 vCPUs (AMD EPYC 9755)."]}